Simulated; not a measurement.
{"formula": "Ba2Zn4In3Sn", "space_group": "P-4m2", "property": "relaxed structure and formation energy", "method": {"name": "r²SCAN", "program": "dft", "known_error": "On alloys and other crystals with few anions or none in our tests, it missed measured formation enthalpies by 0.05 eV per atom and volumes by 1.5% on average. Its competing phases and elements may have used any of our builds. Put on one zero, their energies agreed within 0.13 meV per atom in nine of ten, but about one magnetic run in fifty ended in another state."}, "notes": ["A learned potential took the relaxation's first steps, and DFT finished it. No distortion of lower symmetry was looked for, except any that an order of spins or orbitals brings, so the crystal may be unstable against one.", "The values with spin–orbit coupling rest on a further run, with no atom moved. All the others leave it out.", "The hull is built from a list of measured and predicted phases of these elements, in the same method. Most of those were relaxed by a learned potential and then loosely by DFT, which in a few left the potential's cell as it was.", "The states at the Fermi level are averaged over about 0.1 eV.", "A label such as Zn1 counts that element's sites, in the structure's order.", "Our list of phases has no other structure of this formula, so none was compared.", "r²SCAN puts grey tin, the reference for Sn, about 0.1 eV per atom too far below white tin, the metal (against the real difference in Mehl et al., arXiv:2010.07168). So a metal's formation energy can be about 0.1 eV too high for each Sn atom, as our fit to measured intermetallics also finds, with a wide scatter. That changes its energy above the hull only where elemental Sn is a competing phase."], "structure": {"cell": {"a": 4.716, "c": 11.483}, "sites": [["Ba", "2g", 0, 0.5, 0.2451], ["Zn", "1a", 0, 0, 0], ["Zn", "1b", 0.5, 0.5, 0], ["Zn", "2g", 0, 0.5, 0.6377], ["In", "1c", 0.5, 0.5, 0.5], ["In", "2g", 0, 0.5, 0.8752], ["Sn", "1d", 0, 0, 0.5]], "relaxed_in": "r²SCAN", "before_relaxation": {"source": "a calculated one from the Alexandria database", "space_group": "P-4m2", "cell": {"a": 4.771, "c": 11.563}, "sites": [["Ba", "2g", 0, 0.5, 0.2456], ["Zn", "1a", 0, 0, 0], ["Zn", "1b", 0.5, 0.5, 0], ["Zn", "2g", 0, 0.5, 0.6371], ["In", "1c", 0.5, 0.5, 0.5], ["In", "2g", 0, 0.5, 0.8742], ["Sn", "1d", 0, 0, 0.5]]}}, "values": {"formation_energy_eV_per_atom": -0.401, "energy_above_hull_meV_per_atom": 58, "cohesive_energy_eV_per_atom": 2.44, "band_gap_eV": 0.0, "states_at_fermi_level_per_eV_per_atom": 0.43, "unenhanced_sommerfeld_coefficient_mJ_per_K2_per_mol_of_atoms": 1.01, "density_g_per_cm3": 6.5, "volume_Å3_per_atom": 25.54, "magnetic_order": "none", "formation_energy_with_spin_orbit_eV_per_atom": -0.403, "band_gap_with_spin_orbit_eV": 0.0, "states_at_fermi_level_with_spin_orbit_per_eV_per_atom": 0.43, "dimensions_of_bonding": 3, "is_polar": false, "nearest_neighbours_Å": {"Zn–In": 2.73, "Zn–Sn": 2.84, "Ba–Zn": 3.6}, "neighbours": {"Ba": "8 Zn (4 at 3.60 and 4 at 3.67 Å), 6 In (4 at 3.61 and 2 at 3.76 Å) and 2 Sn at 3.76 Å", "Zn1 and Zn2": "4 In at 2.76 Å, 4 Zn at 3.33 Å and 4 Ba at 3.67 Å", "Zn3": "3 In (1 at 2.73 and 2 at 2.84 Å), 2 Sn at 2.84 Å and 4 Ba at 3.60 Å", "In1": "4 Zn at 2.84 Å, 4 Sn at 3.33 Å and 4 Ba at 3.76 Å [distorted cuboctahedron]", "In2": "5 Zn (1 at 2.73 and 4 at 2.76 Å) and 4 Ba at 3.61 Å", "Sn": "4 Zn at 2.84 Å, 4 In at 3.33 Å and 4 Ba at 3.76 Å [distorted cuboctahedron]"}, "lowest_mixture_of_other_formulas": [{"formula": "BaZn13", "space_group": "Fm-3c", "share_of_atoms": 0.373, "formation_energy_eV_per_atom": -0.216, "structure_is_from": "the Materials Project"}, {"formula": "BaInSn", "space_group": "P6_3/mmc", "share_of_atoms": 0.3, "formation_energy_eV_per_atom": -0.702, "structure_is_from": "OQMD"}, {"formula": "BaZnIn3", "space_group": "I4mm", "share_of_atoms": 0.267, "formation_energy_eV_per_atom": -0.479, "structure_is_from": "the Materials Project"}, {"formula": "BaIn2", "space_group": "Imma", "share_of_atoms": 0.06, "formation_energy_eV_per_atom": -0.655, "structure_is_from": "the Materials Project"}], "energy_above_that_mixture_meV_per_atom": 58}, "notes_on_the_results": {"notes": ["The formation energy is relative to bcc Ba, hcp Zn, tetragonal In and grey Sn.", "No lower state came from starting with parallel spins."]}, "run_times": {"relaxation_and_ground_state": ["The learned potential PET-MAD, first guess at the structure, which DFT may not use (10 atoms): 14 s on 4 vCPUs (AMD EPYC).", "r²SCAN single point, 5 runs (10 atoms): from 13 s (128 k-points, light settings) to 24 s (384 k-points) on 4 vCPUs (AMD EPYC), summing to 97 s.", "r²SCAN relaxation (10 atoms, 144 k-points, 6 steps): 35 s on 4 vCPUs (AMD EPYC).", "r²SCAN relaxation (10 atoms, 384 k-points, 5 steps): 18 s on 16 vCPUs (AMD EPYC).", "r²SCAN single point with band energies (10 atoms, 196 k-points, bands at 101 k-points): 14 s on 16 vCPUs (AMD EPYC).", "r²SCAN single point with density of states (10 atoms, 72 k-points, 576-point k-mesh for the density of states): 28 s on 4 vCPUs (AMD EPYC).", "r²SCAN+SOC single point with density of states (10 atoms, 72 k-points, 576-point k-mesh for the density of states): 30 s on 16 vCPUs (AMD EPYC).", "Together these used 28 vCPU-minutes."]}}